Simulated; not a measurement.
{"material": "amorphous Zr₀.₈Ta₀.₂O₂.₁ on GaN", "family": "amorphous insulators on GaN and silicon carbide", "design": {"channel": "GaN", "host": "Zr", "guest": "Ta", "share": 0.2, "nitrogen": 0}, "what": "one periodic stack of amorphous Zr₀.₈Ta₀.₂O₂.₁ and GaN(0001), with two interfaces", "formula": "Ga120Ta6Zr24H18N120O72", "method": "Quenched from the melt with the learned potential PET-MAD, and partly relaxed in r²SCAN with the channel's inner planes held. The barriers use this stack's line-up, HSE06 edges for the channel, and dielectric-dependent PBE0 edges for the vibrating glass. The channel is two mirrored halves, whose backs are capped with hydrogen and face each other across a gap.", "check_against_measurements": {"summary": "Barriers for holes were compared with 18 photoemission values from three groups, mostly of simple oxides on GaN. A change of insulator within one group's values was 0.63 eV off, against 1.03 eV for predicting no change, but among the metal oxides alone it was hardly better than predicting no change. Barriers for electrons failed the same check (1.6 eV off, no better than no change), and oxynitrides, the interface's own dipole and the other properties are unchecked.", "properties": {"barrier for holes": {"bar": "missed, with an error in a change of 0.63 eV, where 0.5 was allowed and predicting no change gives 1.03", "least_change_taken_as_resolved": "0.65 eV"}}, "failed": {"barrier for electrons": "an error in a change of 1.63 eV, against a bar of 0.50 and 1.60 for predicting no change"}}, "known_limit": "Against 12 measured cases on GaN and SiC, ten of this method's conduction edges were within about 0.8 eV, as often high as low. MgO's was about 3 eV too low, and that of an oxide of Al and Ti 1.5 eV too high. So a change in the barrier for electrons between insulators was no better than predicting none.", "caveats": ["By our own rule, a cell is partly crystallised if its cations' strongest Bragg peak is over half a perfect crystal's. Glassy ones have 0.15 to 0.4 of it, and some lie between.", "The hybrid's gaps of these glasses can miss those of real films by about 2 eV either way. Silica's is 9.9 eV against a measured 8.9 (Afanas'ev and Stesmans, 2000), and MgO's barriers on GaN are 2.3 eV for holes and 0.1 for electrons, against a measured 1.2 and 2.8 (Supardan and colleagues, 2019)."], "against_photoemission": "This very pair wasn't compared. In the check's ZrO₂ on GaN, the insulator's conduction edge over the channel's valence edge is 0.32 eV below one group's measured value, and the barrier for holes is 0.75 eV above one group's measured value. This design may miss by another amount.", "quench_ps": 13.8, "partly_crystallised": false, "strongest_bragg_peak_of_the_cations": 0.305, "barriers_ev": {"electrons": 1.573, "holes": 0.82}, "r2scan_gap_at_one_k_point_ev": 2.099, "largest_force_left_ev_angstrom": 0.161, "structure_from_learned_potential": {"lattice_angstrom": [[9.567, 5.524, 0.0], [-9.567, 5.524, 0.0], [0.0, 0.0, 44.392]], "sites_fractional": [["Ga", 0.0008, 0.5022, 0.6324], ["Ga", 0.1706, 0.8342, 0.6327], ["Ga", 0.0021, 0.9988, 0.6323], ["Ga", 0.1662, 0.333, 0.6303], ["Ga", 0.3316, 0.6647, 0.6325], ["Ga", 0.3367, 0.1699, 0.6313], ["Ga", 0.5001, 0.5018, 0.6309], ["Ga", 0.6686, 0.8314, 0.6339], ["Ga", 0.5021, 0.9998, 0.6323], ["Ga", 0.6715, 0.3305, 0.6303], ["Ga", 0.8267, 0.6591, 0.6329], ["Ga", 0.8355, 0.165, 0.6307], ["N", 0.1688, 0.6678, 0.6173], ["N", 0.3367, 0.0014, 0.6175], ["N", 0.1673, 0.1653, 0.6173], ["N", 0.3326, 0.5001, 0.617], ["N", 0.5013, 0.8323, 0.6188], ["N", 0.5047, 0.3357, 0.6172], ["N", 0.6659, 0.6676, 0.617], ["N", 0.8338, 0.9965, 0.6177], ["N", 0.6674, 0.1624, 0.6168], ["N", 0.8344, 0.4997, 0.617], ["N", 0.999, 0.8287, 0.6191], ["N", 0.9997, 0.3348, 0.6173], ["Ga", 0.1672, 0.667, 0.5738], ["Ga", 0.3338, 0.9999, 0.5737], ["Ga", 0.1666, 0.1661, 0.5734], ["Ga", 0.3334, 0.5005, 0.5733], ["Ga", 0.5005, 0.8331, 0.5743], ["Ga", 0.5007, 0.3338, 0.5735], ["Ga", 0.6667, 0.6672, 0.5736], ["Ga", 0.833, 0.9988, 0.5738], ["Ga", 0.6664, 0.1657, 0.5732], ["Ga", 0.8339, 0.5006, 0.5735], ["Ga", 0.9998, 0.8323, 0.5744], ["Ga", 0.9999, 0.3341, 0.5735], ["N", 0.0, 0.5, 0.5591], ["N", 0.1667, 0.8333, 0.5591], ["N", 0.0, 0.0, 0.5591], ["N", 0.1667, 0.3333, 0.5591], ["N", 0.3333, 0.6667, 0.5591], ["N", 0.3333, 0.1667, 0.5591], ["N", 0.5, 0.5, 0.5591], ["N", 0.6667, 0.8333, 0.5591], ["N", 0.5, 0.0, 0.5591], ["N", 0.6667, 0.3333, 0.5591], ["N", 0.8333, 0.6667, 0.5591], ["N", 0.8333, 0.1667, 0.5591], ["Ga", 0.0, 0.5, 0.515], ["Ga", 0.1667, 0.8333, 0.515], ["Ga", 0.0, 0.0, 0.515], ["Ga", 0.1667, 0.3333, 0.515], ["Ga", 0.3333, 0.6667, 0.515], ["Ga", 0.3333, 0.1667, 0.515], ["Ga", 0.5, 0.5, 0.515], ["Ga", 0.6667, 0.8333, 0.515], ["Ga", 0.5, 0.0, 0.515], ["Ga", 0.6667, 0.3333, 0.515], ["Ga", 0.8333, 0.6667, 0.515], ["Ga", 0.8333, 0.1667, 0.515], ["N", 0.1667, 0.6667, 0.5006], ["N", 0.3333, 1.0, 0.5006], ["N", 0.1667, 0.1667, 0.5006], ["N", 0.3333, 0.5, 0.5006], ["N", 0.5, 0.8333, 0.5006], ["N", 0.5, 0.3333, 0.5006], ["N", 0.6667, 0.6667, 0.5006], ["N", 0.8333, 1.0, 0.5006], ["N", 0.6667, 0.1667, 0.5006], ["N", 0.8333, 0.5, 0.5006], ["N", 0.0, 0.8333, 0.5006], ["N", 1.0, 0.3333, 0.5006], ["Ga", 0.1667, 0.6667, 0.4565], ["Ga", 0.3333, 1.0, 0.4565], ["Ga", 0.1667, 0.1667, 0.4565], ["Ga", 0.3333, 0.5, 0.4565], ["Ga", 0.5, 0.8333, 0.4565], ["Ga", 0.5, 0.3333, 0.4565], ["Ga", 0.6667, 0.6667, 0.4565], ["Ga", 0.8333, 1.0, 0.4565], ["Ga", 0.6667, 0.1667, 0.4565], ["Ga", 0.8333, 0.5, 0.4565], ["Ga", 0.0, 0.8333, 0.4565], ["Ga", 1.0, 0.3333, 0.4565], ["N", 0.0, 0.5, 0.4421], ["N", 0.1667, 0.8333, 0.4421], ["N", 0.0, 0.0, 0.4421], ["N", 0.1667, 0.3333, 0.4421], ["N", 0.3333, 0.6667, 0.4421], ["N", 0.3333, 0.1667, 0.4421], ["N", 0.5, 0.5, 0.4421], ["N", 0.6667, 0.8333, 0.4421], ["N", 0.5, 0.0, 0.4421], ["N", 0.6667, 0.3333, 0.4421], ["N", 0.8333, 0.6667, 0.4421], ["N", 0.8333, 0.1667, 0.4421], ["Ga", 0.0, 0.5, 0.398], ["Ga", 0.1667, 0.8333, 0.398], ["Ga", 0.0, 0.0, 0.398], ["Ga", 0.1667, 0.3333, 0.398], ["Ga", 0.3333, 0.6667, 0.398], ["Ga", 0.3333, 0.1667, 0.398], ["Ga", 0.5, 0.5, 0.398], ["Ga", 0.6667, 0.8333, 0.398], ["Ga", 0.5, 0.0, 0.398], ["Ga", 0.6667, 0.3333, 0.398], ["Ga", 0.8333, 0.6667, 0.398], ["Ga", 0.8333, 0.1667, 0.398], ["N", 0.1667, 0.6667, 0.3836], ["N", 0.3333, 1.0, 0.3836], ["N", 0.1667, 0.1667, 0.3836], ["N", 0.3333, 0.5, 0.3836], ["N", 0.5, 0.8333, 0.3836], ["N", 0.5, 0.3333, 0.3836], ["N", 0.6667, 0.6667, 0.3836], ["N", 0.8333, 1.0, 0.3836], ["N", 0.6667, 0.1667, 0.3836], ["N", 0.8333, 0.5, 0.3836], ["N", 0.0, 0.8333, 0.3836], ["N", 1.0, 0.3333, 0.3836], ["H", 0.3333, 1.0, 0.3606], ["H", 0.1667, 0.1667, 0.3606], ["H", 0.3333, 0.5, 0.3606], ["H", 0.5, 0.8333, 0.3606], ["H", 0.6667, 0.6667, 0.3606], ["H", 0.6667, 0.1667, 0.3606], ["H", 0.8333, 0.5, 0.3606], ["H", 0.0, 0.8333, 0.3606], ["H", 1.0, 0.3333, 0.3606], ["Ga", 0.0035, 0.5048, 0.0003], ["Ga", 0.1703, 0.8364, 0.0026], ["Ga", 0.9994, 0.0028, 0.0002], ["Ga", 0.1688, 0.3362, 0.0075], ["Ga", 0.3382, 0.6762, 0.999], ["Ga", 0.3385, 0.1754, 0.9995], ["Ga", 0.5065, 0.5093, 0.9985], ["Ga", 0.6704, 0.8412, 0.001], ["Ga", 0.5015, 0.0085, 0.9985], ["Ga", 0.6721, 0.338, 0.0001], ["Ga", 0.8367, 0.6741, 0.9998], ["Ga", 0.833, 0.1652, 0.0013], ["N", 0.1702, 0.667, 0.0152], ["N", 0.3352, 0.0074, 0.0145], ["N", 0.1696, 0.1697, 0.0146], ["N", 0.3365, 0.5059, 0.0133], ["N", 0.502, 0.8417, 0.0143], ["N", 0.5067, 0.3434, 0.0138], ["N", 0.6706, 0.6733, 0.0145], ["N", 0.8352, 0.0032, 0.0162], ["N", 0.668, 0.17, 0.0147], ["N", 0.8367, 0.5053, 0.0142], ["N", 0.0039, 0.839, 0.0149], ["N", 0.0011, 0.3364, 0.0146], ["Ga", 0.1674, 0.6663, 0.0588], ["Ga", 0.3344, 0.0012, 0.0584], ["Ga", 0.167, 0.1649, 0.0592], ["Ga", 0.336, 0.5029, 0.0588], ["Ga", 0.5006, 0.8352, 0.0582], ["Ga", 0.5014, 0.3351, 0.058], ["Ga", 0.6676, 0.6677, 0.0583], ["Ga", 0.8334, 1.0, 0.0592], ["Ga", 0.666, 0.1665, 0.0584], ["Ga", 0.8334, 0.5008, 0.0583], ["Ga", 0.0001, 0.8337, 0.0586], ["Ga", 0.9984, 0.3336, 0.0594], ["N", 0.0, 0.5, 0.0729], ["N", 0.1667, 0.8333, 0.0729], ["N", 0.0, 0.0, 0.0729], ["N", 0.1667, 0.3333, 0.0729], ["N", 0.3333, 0.6667, 0.0729], ["N", 0.3333, 0.1667, 0.0729], ["N", 0.5, 0.5, 0.0729], ["N", 0.6667, 0.8333, 0.0729], ["N", 0.5, 0.0, 0.0729], ["N", 0.6667, 0.3333, 0.0729], ["N", 0.8333, 0.6667, 0.0729], ["N", 0.8333, 0.1667, 0.0729], ["Ga", 0.0, 0.5, 0.117], ["Ga", 0.1667, 0.8333, 0.117], ["Ga", 0.0, 0.0, 0.117], ["Ga", 0.1667, 0.3333, 0.117], ["Ga", 0.3333, 0.6667, 0.117], ["Ga", 0.3333, 0.1667, 0.117], ["Ga", 0.5, 0.5, 0.117], ["Ga", 0.6667, 0.8333, 0.117], ["Ga", 0.5, 0.0, 0.117], ["Ga", 0.6667, 0.3333, 0.117], ["Ga", 0.8333, 0.6667, 0.117], ["Ga", 0.8333, 0.1667, 0.117], ["N", 0.1667, 0.6667, 0.1314], ["N", 0.3333, 1.0, 0.1314], ["N", 0.1667, 0.1667, 0.1314], ["N", 0.3333, 0.5, 0.1314], ["N", 0.5, 0.8333, 0.1314], ["N", 0.5, 0.3333, 0.1314], ["N", 0.6667, 0.6667, 0.1314], ["N", 0.8333, 1.0, 0.1314], ["N", 0.6667, 0.1667, 0.1314], ["N", 0.8333, 0.5, 0.1314], ["N", 0.0, 0.8333, 0.1314], ["N", 1.0, 0.3333, 0.1314], ["Ga", 0.1667, 0.6667, 0.1755], ["Ga", 0.3333, 1.0, 0.1755], ["Ga", 0.1667, 0.1667, 0.1755], ["Ga", 0.3333, 0.5, 0.1755], ["Ga", 0.5, 0.8333, 0.1755], ["Ga", 0.5, 0.3333, 0.1755], ["Ga", 0.6667, 0.6667, 0.1755], ["Ga", 0.8333, 1.0, 0.1755], ["Ga", 0.6667, 0.1667, 0.1755], ["Ga", 0.8333, 0.5, 0.1755], ["Ga", 0.0, 0.8333, 0.1755], ["Ga", 1.0, 0.3333, 0.1755], ["N", 0.0, 0.5, 0.1899], ["N", 0.1667, 0.8333, 0.1899], ["N", 0.0, 0.0, 0.1899], ["N", 0.1667, 0.3333, 0.1899], ["N", 0.3333, 0.6667, 0.1899], ["N", 0.3333, 0.1667, 0.1899], ["N", 0.5, 0.5, 0.1899], ["N", 0.6667, 0.8333, 0.1899], ["N", 0.5, 0.0, 0.1899], ["N", 0.6667, 0.3333, 0.1899], ["N", 0.8333, 0.6667, 0.1899], ["N", 0.8333, 0.1667, 0.1899], ["Ga", 0.0, 0.5, 0.234], ["Ga", 0.1667, 0.8333, 0.234], ["Ga", 0.0, 0.0, 0.234], ["Ga", 0.1667, 0.3333, 0.234], ["Ga", 0.3333, 0.6667, 0.234], ["Ga", 0.3333, 0.1667, 0.234], ["Ga", 0.5, 0.5, 0.234], ["Ga", 0.6667, 0.8333, 0.234], ["Ga", 0.5, 0.0, 0.234], ["Ga", 0.6667, 0.3333, 0.234], ["Ga", 0.8333, 0.6667, 0.234], ["Ga", 0.8333, 0.1667, 0.234], ["N", 0.1667, 0.6667, 0.2484], ["N", 0.3333, 1.0, 0.2484], ["N", 0.1667, 0.1667, 0.2484], ["N", 0.3333, 0.5, 0.2484], ["N", 0.5, 0.8333, 0.2484], ["N", 0.5, 0.3333, 0.2484], ["N", 0.6667, 0.6667, 0.2484], ["N", 0.8333, 1.0, 0.2484], ["N", 0.6667, 0.1667, 0.2484], ["N", 0.8333, 0.5, 0.2484], ["N", 0.0, 0.8333, 0.2484], ["N", 1.0, 0.3333, 0.2484], ["H", 0.3333, 1.0, 0.2714], ["H", 0.1667, 0.1667, 0.2714], ["H", 0.3333, 0.5, 0.2714], ["H", 0.5, 0.8333, 0.2714], ["H", 0.6667, 0.6667, 0.2714], ["H", 0.6667, 0.1667, 0.2714], ["H", 0.8333, 0.5, 0.2714], ["H", 0.0, 0.8333, 0.2714], ["H", 1.0, 0.3333, 0.2714], ["Zr", 0.9282, 0.2869, 0.7737], ["O", 0.7781, 0.6384, 0.6734], ["O", 0.4412, 0.8104, 0.9064], ["Zr", 0.751, 0.9158, 0.7602], ["O", 0.1323, 0.9597, 0.8441], ["O", 0.1621, 0.3278, 0.6718], ["Zr", 0.8578, 0.0076, 0.9286], ["Zr", 0.0034, 0.1718, 0.7012], ["O", 0.5691, 0.4523, 0.8468], ["Zr", 0.3178, 0.458, 0.7017], ["O", 0.2965, 0.4364, 0.8442], ["O", 0.359, 0.4737, 0.7749], ["O", 0.517, 0.5658, 0.9587], ["O", 0.994, 0.9933, 0.9011], ["O", 0.1711, 0.2774, 0.7282], ["O", 0.0444, 0.8428, 0.7801], ["O", 0.1807, 0.5222, 0.7229], ["O", 0.2938, 0.2405, 0.8838], ["O", 0.2508, 0.0312, 0.7376], ["O", 0.3157, 0.7704, 0.7826], ["Zr", 0.8445, 0.3196, 0.9332], ["O", 0.7778, 0.7508, 0.7448], ["O", 0.688, 0.3185, 0.6716], ["O", 0.3635, 0.2163, 0.9594], ["O", 0.1743, 0.1603, 0.7884], ["Zr", 0.6642, 0.3373, 0.8027], ["Zr", 0.5026, 0.8153, 0.7005], ["Zr", 0.0397, 0.0041, 0.8113], ["O", 0.8958, 0.0871, 0.7787], ["Zr", 0.1677, 0.0153, 0.8859], ["O", 0.9974, 0.7578, 0.7166], ["Zr", 0.7268, 0.4594, 0.88], ["O", 0.8365, 0.1674, 0.9603], ["O", 0.4289, 0.8678, 0.8433], ["Ta", 0.4166, 0.4239, 0.8731], ["O", 0.8247, 0.8444, 0.8097], ["Ta", 0.2135, 0.8707, 0.7622], ["O", 0.0821, 0.6526, 0.7533], ["Ta", 0.5219, 0.7066, 0.9346], ["O", 0.1386, 0.8234, 0.9063], ["O", 0.437, 0.3833, 0.7227], ["Ta", 0.1002, 0.3393, 0.8333], ["O", 0.3341, 0.6594, 0.6747], ["Zr", 0.562, 0.8294, 0.869], ["O", 0.8826, 0.1886, 0.9056], ["Zr", 0.9989, 0.6759, 0.9359], ["Zr", 0.8805, 0.6317, 0.7568], ["O", 0.8596, 0.6901, 0.9587], ["O", 0.71, 0.0159, 0.8593], ["O", 0.7489, 0.4993, 0.7274], ["O", 0.3533, 0.1729, 0.6721], ["Zr", 0.3318, 0.2903, 0.7626], ["Zr", 0.278, 0.5892, 0.7628], ["O", 0.3711, 0.711, 0.9575], ["Zr", 0.354, 0.0353, 0.6997], ["O", 0.819, 0.6643, 0.8621], ["O", 0.3701, 0.0552, 0.9057], ["Ta", 0.7229, 0.671, 0.8289], ["Zr", 0.3334, 0.8812, 0.9295], ["O", 0.03, 0.3845, 0.8658], ["O", 0.0122, 0.5372, 0.6726], ["O", 0.4463, 0.575, 0.8988], ["O", 0.5894, 0.8797, 0.7879], ["O", 0.1159, 0.4281, 0.7916], ["O", 0.6821, 0.3206, 0.9581], ["O", 0.0482, 0.1562, 0.8412], ["O", 0.5718, 0.6913, 0.8413], ["O", 0.9833, 0.0174, 0.9604], ["O", 0.8406, 0.1617, 0.6723], ["O", 0.8837, 0.2455, 0.7276], ["O", 0.2061, 0.8508, 0.6737], ["O", 0.6414, 0.9796, 0.7279], ["O", 0.8954, 0.2565, 0.8193], ["O", 0.6635, 0.8225, 0.6764], ["O", 0.1765, 0.8034, 0.962], ["O", 0.7507, 0.5689, 0.7973], ["O", 0.319, 0.8411, 0.7241], ["Zr", 0.8129, 0.2188, 0.8631], ["O", 0.5165, 0.0008, 0.6759], ["O", 0.4471, 0.6596, 0.7293], ["Zr", 0.1275, 0.6696, 0.7029], ["O", 0.4945, 0.303, 0.784], ["O", 0.5524, 0.4006, 0.9047], ["O", 0.4773, 0.0298, 0.9573], ["Ta", 0.4724, 0.9392, 0.805], ["Zr", 0.6026, 0.414, 0.6972], ["O", 0.3369, 0.9943, 0.7912], ["O", 0.8927, 0.5138, 0.9073], ["O", 0.9949, 0.4991, 0.9582], ["Zr", 0.7006, 0.1679, 0.7029], ["O", 0.5439, 0.1971, 0.7178], ["O", 0.4842, 0.4896, 0.6723], ["O", 0.8892, 0.9927, 0.7233], ["O", 0.671, 0.8581, 0.9594], ["O", 0.6063, 0.1323, 0.8081], ["Zr", 0.8624, 0.8147, 0.7003], ["O", 0.9933, 0.9965, 0.674], ["Zr", 0.4998, 0.2244, 0.931], ["O", 0.8242, 0.3946, 0.774], ["O", 0.7538, 0.3618, 0.8457], ["O", 0.6832, 0.826, 0.9061], ["O", 0.6919, 0.2587, 0.8995]]}, "structure_after_r2scan": {"lattice_angstrom": [[9.567, 5.524, 0.0], [-9.567, 5.524, 0.0], [0.0, 0.0, 44.392]], "sites_fractional": [["Ga", 0.9986, 0.4989, 0.6316], ["Ga", 0.169, 0.8314, 0.6318], ["Ga", 0.0021, 0.997, 0.6324], ["Ga", 0.165, 0.3303, 0.6306], ["Ga", 0.3295, 0.6618, 0.6322], ["Ga", 0.337, 0.1678, 0.6317], ["Ga", 0.5004, 0.4984, 0.6317], ["Ga", 0.6657, 0.8276, 0.6338], ["Ga", 0.501, 0.996, 0.6323], ["Ga", 0.6708, 0.3277, 0.6307], ["Ga", 0.8297, 0.6619, 0.6313], ["Ga", 0.8345, 0.1624, 0.6309], ["N", 0.1669, 0.6648, 0.617], ["N", 0.3365, 0.9994, 0.6177], ["N", 0.1679, 0.1638, 0.6175], ["N", 0.3328, 0.4974, 0.6175], ["N", 0.499, 0.8291, 0.6184], ["N", 0.5045, 0.3332, 0.6174], ["N", 0.6642, 0.6643, 0.617], ["N", 0.8332, 0.9941, 0.618], ["N", 0.6667, 0.1596, 0.617], ["N", 0.8324, 0.4974, 0.6169], ["N", 0.0009, 0.8301, 0.618], ["N", 0.9987, 0.3317, 0.6172], ["Ga", 0.167, 0.6667, 0.5736], ["Ga", 0.334, 1.0, 0.5738], ["Ga", 0.1668, 0.1659, 0.5736], ["Ga", 0.3336, 0.5002, 0.5737], ["Ga", 0.5002, 0.8328, 0.5742], ["Ga", 0.5008, 0.3337, 0.5737], ["Ga", 0.6661, 0.6667, 0.5736], ["Ga", 0.833, 0.9985, 0.574], ["Ga", 0.6663, 0.1654, 0.5733], ["Ga", 0.8333, 0.5, 0.5734], ["Ga", 0.0002, 0.833, 0.574], ["Ga", 0.9998, 0.3335, 0.5735], ["N", 0.0, 0.5, 0.5591], ["N", 0.1667, 0.8333, 0.5591], ["N", 0.0, 0.0, 0.5591], ["N", 0.1667, 0.3333, 0.5591], ["N", 0.3333, 0.6667, 0.5591], ["N", 0.3333, 0.1667, 0.5591], ["N", 0.5, 0.5, 0.5591], ["N", 0.6667, 0.8333, 0.5591], ["N", 0.5, 0.0, 0.5591], ["N", 0.6667, 0.3333, 0.5591], ["N", 0.8333, 0.6667, 0.5591], ["N", 0.8333, 0.1667, 0.5591], ["Ga", 0.0, 0.5, 0.515], ["Ga", 0.1667, 0.8333, 0.515], ["Ga", 0.0, 0.0, 0.515], ["Ga", 0.1667, 0.3333, 0.515], ["Ga", 0.3333, 0.6667, 0.515], ["Ga", 0.3333, 0.1667, 0.515], ["Ga", 0.5, 0.5, 0.515], ["Ga", 0.6667, 0.8333, 0.515], ["Ga", 0.5, 0.0, 0.515], ["Ga", 0.6667, 0.3333, 0.515], ["Ga", 0.8333, 0.6667, 0.515], ["Ga", 0.8333, 0.1667, 0.515], ["N", 0.1667, 0.6667, 0.5006], ["N", 0.3333, 1.0, 0.5006], ["N", 0.1667, 0.1667, 0.5006], ["N", 0.3333, 0.5, 0.5006], ["N", 0.5, 0.8333, 0.5006], ["N", 0.5, 0.3333, 0.5006], ["N", 0.6667, 0.6667, 0.5006], ["N", 0.8333, 1.0, 0.5006], ["N", 0.6667, 0.1667, 0.5006], ["N", 0.8333, 0.5, 0.5006], ["N", 0.0, 0.8333, 0.5006], ["N", 1.0, 0.3333, 0.5006], ["Ga", 0.1667, 0.6667, 0.4565], ["Ga", 0.3333, 1.0, 0.4565], ["Ga", 0.1667, 0.1667, 0.4565], ["Ga", 0.3333, 0.5, 0.4565], ["Ga", 0.5, 0.8333, 0.4565], ["Ga", 0.5, 0.3333, 0.4565], ["Ga", 0.6667, 0.6667, 0.4565], ["Ga", 0.8333, 1.0, 0.4565], ["Ga", 0.6667, 0.1667, 0.4565], ["Ga", 0.8333, 0.5, 0.4565], ["Ga", 0.0, 0.8333, 0.4565], ["Ga", 1.0, 0.3333, 0.4565], ["N", 0.0, 0.5, 0.4421], ["N", 0.1667, 0.8333, 0.4421], ["N", 0.0, 0.0, 0.4421], ["N", 0.1667, 0.3333, 0.4421], ["N", 0.3333, 0.6667, 0.4421], ["N", 0.3333, 0.1667, 0.4421], ["N", 0.5, 0.5, 0.4421], ["N", 0.6667, 0.8333, 0.4421], ["N", 0.5, 0.0, 0.4421], ["N", 0.6667, 0.3333, 0.4421], ["N", 0.8333, 0.6667, 0.4421], ["N", 0.8333, 0.1667, 0.4421], ["Ga", 0.0, 0.5, 0.398], ["Ga", 0.1667, 0.8333, 0.398], ["Ga", 0.0, 0.0, 0.398], ["Ga", 0.1667, 0.3333, 0.398], ["Ga", 0.3333, 0.6667, 0.398], ["Ga", 0.3333, 0.1667, 0.398], ["Ga", 0.5, 0.5, 0.398], ["Ga", 0.6667, 0.8333, 0.398], ["Ga", 0.5, 0.0, 0.398], ["Ga", 0.6667, 0.3333, 0.398], ["Ga", 0.8333, 0.6667, 0.398], ["Ga", 0.8333, 0.1667, 0.398], ["N", 0.1667, 0.6667, 0.3836], ["N", 0.3333, 1.0, 0.3836], ["N", 0.1667, 0.1667, 0.3836], ["N", 0.3333, 0.5, 0.3836], ["N", 0.5, 0.8333, 0.3836], ["N", 0.5, 0.3333, 0.3836], ["N", 0.6667, 0.6667, 0.3836], ["N", 0.8333, 1.0, 0.3836], ["N", 0.6667, 0.1667, 0.3836], ["N", 0.8333, 0.5, 0.3836], ["N", 0.0, 0.8333, 0.3836], ["N", 1.0, 0.3333, 0.3836], ["H", 0.3333, 1.0, 0.3606], ["H", 0.1667, 0.1667, 0.3606], ["H", 0.3333, 0.5, 0.3606], ["H", 0.5, 0.8333, 0.3606], ["H", 0.6667, 0.6667, 0.3606], ["H", 0.6667, 0.1667, 0.3606], ["H", 0.8333, 0.5, 0.3606], ["H", 0.0, 0.8333, 0.3606], ["H", 1.0, 0.3333, 0.3606], ["Ga", 0.0003, 0.5029, 0.0], ["Ga", 0.1664, 0.8339, 0.0017], ["Ga", 0.9958, 0.0011, 0.9996], ["Ga", 0.1661, 0.3346, 0.0071], ["Ga", 0.335, 0.6742, 0.9987], ["Ga", 0.3349, 0.1726, 0.9997], ["Ga", 0.5036, 0.5074, 0.9986], ["Ga", 0.6671, 0.8386, 0.0002], ["Ga", 0.4981, 0.0056, 0.998], ["Ga", 0.6681, 0.3354, 0.0002], ["Ga", 0.8336, 0.6718, 0.9996], ["Ga", 0.8286, 0.1624, 0.0018], ["N", 0.1673, 0.6654, 0.015], ["N", 0.332, 0.0042, 0.0143], ["N", 0.1661, 0.1677, 0.0146], ["N", 0.3337, 0.5045, 0.0135], ["N", 0.4993, 0.8395, 0.014], ["N", 0.5032, 0.3413, 0.0139], ["N", 0.6681, 0.6716, 0.0145], ["N", 0.8317, 0.0003, 0.0162], ["N", 0.6634, 0.1673, 0.015], ["N", 0.834, 0.5034, 0.0142], ["N", 0.001, 0.8373, 0.0146], ["N", 0.9984, 0.3346, 0.0145], ["Ga", 0.1671, 0.6662, 0.0586], ["Ga", 0.3339, 0.0006, 0.0581], ["Ga", 0.1665, 0.1647, 0.059], ["Ga", 0.3356, 0.5028, 0.0587], ["Ga", 0.5004, 0.8351, 0.0579], ["Ga", 0.501, 0.3349, 0.058], ["Ga", 0.6675, 0.6677, 0.0582], ["Ga", 0.8328, 0.9993, 0.059], ["Ga", 0.665, 0.166, 0.0585], ["Ga", 0.833, 0.5006, 0.0582], ["Ga", 0.9998, 0.8336, 0.0583], ["Ga", 0.9982, 0.3336, 0.0592], ["N", 0.0, 0.5, 0.0729], ["N", 0.1667, 0.8333, 0.0729], ["N", 0.0, 0.0, 0.0729], ["N", 0.1667, 0.3333, 0.0729], ["N", 0.3333, 0.6667, 0.0729], ["N", 0.3333, 0.1667, 0.0729], ["N", 0.5, 0.5, 0.0729], ["N", 0.6667, 0.8333, 0.0729], ["N", 0.5, 0.0, 0.0729], ["N", 0.6667, 0.3333, 0.0729], ["N", 0.8333, 0.6667, 0.0729], ["N", 0.8333, 0.1667, 0.0729], ["Ga", 0.0, 0.5, 0.117], ["Ga", 0.1667, 0.8333, 0.117], ["Ga", 0.0, 0.0, 0.117], ["Ga", 0.1667, 0.3333, 0.117], ["Ga", 0.3333, 0.6667, 0.117], ["Ga", 0.3333, 0.1667, 0.117], ["Ga", 0.5, 0.5, 0.117], ["Ga", 0.6667, 0.8333, 0.117], ["Ga", 0.5, 0.0, 0.117], ["Ga", 0.6667, 0.3333, 0.117], ["Ga", 0.8333, 0.6667, 0.117], ["Ga", 0.8333, 0.1667, 0.117], ["N", 0.1667, 0.6667, 0.1314], ["N", 0.3333, 1.0, 0.1314], ["N", 0.1667, 0.1667, 0.1314], ["N", 0.3333, 0.5, 0.1314], ["N", 0.5, 0.8333, 0.1314], ["N", 0.5, 0.3333, 0.1314], ["N", 0.6667, 0.6667, 0.1314], ["N", 0.8333, 1.0, 0.1314], ["N", 0.6667, 0.1667, 0.1314], ["N", 0.8333, 0.5, 0.1314], ["N", 0.0, 0.8333, 0.1314], ["N", 1.0, 0.3333, 0.1314], ["Ga", 0.1667, 0.6667, 0.1755], ["Ga", 0.3333, 1.0, 0.1755], ["Ga", 0.1667, 0.1667, 0.1755], ["Ga", 0.3333, 0.5, 0.1755], ["Ga", 0.5, 0.8333, 0.1755], ["Ga", 0.5, 0.3333, 0.1755], ["Ga", 0.6667, 0.6667, 0.1755], ["Ga", 0.8333, 1.0, 0.1755], ["Ga", 0.6667, 0.1667, 0.1755], ["Ga", 0.8333, 0.5, 0.1755], ["Ga", 0.0, 0.8333, 0.1755], ["Ga", 1.0, 0.3333, 0.1755], ["N", 0.0, 0.5, 0.1899], ["N", 0.1667, 0.8333, 0.1899], ["N", 0.0, 0.0, 0.1899], ["N", 0.1667, 0.3333, 0.1899], ["N", 0.3333, 0.6667, 0.1899], ["N", 0.3333, 0.1667, 0.1899], ["N", 0.5, 0.5, 0.1899], ["N", 0.6667, 0.8333, 0.1899], ["N", 0.5, 0.0, 0.1899], ["N", 0.6667, 0.3333, 0.1899], ["N", 0.8333, 0.6667, 0.1899], ["N", 0.8333, 0.1667, 0.1899], ["Ga", 0.0, 0.5, 0.234], ["Ga", 0.1667, 0.8333, 0.234], ["Ga", 0.0, 0.0, 0.234], ["Ga", 0.1667, 0.3333, 0.234], ["Ga", 0.3333, 0.6667, 0.234], ["Ga", 0.3333, 0.1667, 0.234], ["Ga", 0.5, 0.5, 0.234], ["Ga", 0.6667, 0.8333, 0.234], ["Ga", 0.5, 0.0, 0.234], ["Ga", 0.6667, 0.3333, 0.234], ["Ga", 0.8333, 0.6667, 0.234], ["Ga", 0.8333, 0.1667, 0.234], ["N", 0.1667, 0.6667, 0.2484], ["N", 0.3333, 1.0, 0.2484], ["N", 0.1667, 0.1667, 0.2484], ["N", 0.3333, 0.5, 0.2484], ["N", 0.5, 0.8333, 0.2484], ["N", 0.5, 0.3333, 0.2484], ["N", 0.6667, 0.6667, 0.2484], ["N", 0.8333, 1.0, 0.2484], ["N", 0.6667, 0.1667, 0.2484], ["N", 0.8333, 0.5, 0.2484], ["N", 0.0, 0.8333, 0.2484], ["N", 1.0, 0.3333, 0.2484], ["H", 0.3333, 1.0, 0.2714], ["H", 0.1667, 0.1667, 0.2714], ["H", 0.3333, 0.5, 0.2714], ["H", 0.5, 0.8333, 0.2714], ["H", 0.6667, 0.6667, 0.2714], ["H", 0.6667, 0.1667, 0.2714], ["H", 0.8333, 0.5, 0.2714], ["H", 0.0, 0.8333, 0.2714], ["H", 1.0, 0.3333, 0.2714], ["Zr", 0.8773, 0.2451, 0.7762], ["O", 0.8033, 0.6621, 0.6718], ["O", 0.4286, 0.7997, 0.9046], ["Zr", 0.7442, 0.8924, 0.7587], ["O", 0.1166, 0.9449, 0.8443], ["O", 0.1565, 0.3194, 0.6719], ["Zr", 0.8453, 0.9955, 0.9283], ["Zr", 0.9969, 0.1641, 0.7013], ["O", 0.5467, 0.4376, 0.8476], ["Zr", 0.3133, 0.4452, 0.7022], ["O", 0.2781, 0.4276, 0.8452], ["O", 0.3286, 0.4493, 0.7768], ["O", 0.5097, 0.5601, 0.9591], ["O", 0.9748, 0.9713, 0.9009], ["O", 0.1653, 0.2637, 0.7278], ["O", 0.0354, 0.8169, 0.7815], ["O", 0.1683, 0.5019, 0.7212], ["O", 0.2731, 0.2244, 0.8839], ["O", 0.2326, 0.0088, 0.7354], ["O", 0.3084, 0.7545, 0.7817], ["Zr", 0.8342, 0.3107, 0.9341], ["O", 0.7812, 0.7374, 0.7442], ["O", 0.6796, 0.3039, 0.6719], ["O", 0.3541, 0.2072, 0.9596], ["O", 0.1563, 0.1187, 0.7849], ["Zr", 0.6461, 0.3199, 0.8008], ["Zr", 0.4921, 0.7998, 0.7008], ["Zr", 0.02, 0.983, 0.8107], ["O", 0.8813, 0.0595, 0.7806], ["Zr", 0.1526, 0.0003, 0.8857], ["O", 0.0074, 0.7468, 0.7199], ["Zr", 0.7035, 0.4366, 0.879], ["O", 0.8226, 0.1595, 0.9612], ["O", 0.4548, 0.8976, 0.8384], ["Ta", 0.3945, 0.4082, 0.8739], ["O", 0.8085, 0.8189, 0.8093], ["Ta", 0.1993, 0.8502, 0.7605], ["O", 0.0793, 0.629, 0.7536], ["Ta", 0.5097, 0.6954, 0.9338], ["O", 0.1285, 0.808, 0.9053], ["O", 0.4264, 0.3678, 0.7249], ["Ta", 0.0843, 0.329, 0.8323], ["O", 0.32, 0.6517, 0.6744], ["Zr", 0.5534, 0.8269, 0.8675], ["O", 0.8774, 0.1821, 0.9074], ["Zr", 0.9849, 0.6645, 0.9347], ["Zr", 0.8716, 0.6061, 0.757], ["O", 0.851, 0.6834, 0.9585], ["O", 0.7185, 0.0055, 0.862], ["O", 0.7413, 0.4874, 0.7256], ["O", 0.3604, 0.1708, 0.6727], ["Zr", 0.3111, 0.2721, 0.7631], ["Zr", 0.2484, 0.5644, 0.7626], ["O", 0.362, 0.7061, 0.9571], ["Zr", 0.3426, 0.0182, 0.6989], ["O", 0.8013, 0.6385, 0.8602], ["O", 0.3565, 0.0436, 0.906], ["Ta", 0.6996, 0.6474, 0.8283], ["Zr", 0.3217, 0.869, 0.929], ["O", 0.0135, 0.3731, 0.8655], ["O", 0.0036, 0.5242, 0.672], ["O", 0.4212, 0.5521, 0.9013], ["O", 0.5762, 0.8434, 0.7852], ["O", 0.0789, 0.3952, 0.7903], ["O", 0.6717, 0.3143, 0.9587], ["O", 0.0466, 0.1499, 0.8385], ["O", 0.5561, 0.6793, 0.8427], ["O", 0.9752, 0.0151, 0.9601], ["O", 0.8365, 0.1551, 0.6725], ["O", 0.8674, 0.2249, 0.7293], ["O", 0.1955, 0.8414, 0.6731], ["O", 0.6306, 0.9615, 0.728], ["O", 0.8734, 0.2328, 0.8221], ["O", 0.6465, 0.8121, 0.6754], ["O", 0.1639, 0.7967, 0.9613], ["O", 0.7217, 0.5436, 0.7964], ["O", 0.3124, 0.8272, 0.7232], ["Zr", 0.8034, 0.2073, 0.8652], ["O", 0.5084, 0.9885, 0.6759], ["O", 0.4301, 0.6381, 0.729], ["Zr", 0.1254, 0.6522, 0.7015], ["O", 0.4699, 0.2784, 0.786], ["O", 0.5352, 0.383, 0.9047], ["O", 0.4697, 0.0198, 0.9568], ["Ta", 0.4785, 0.9318, 0.7978], ["Zr", 0.5812, 0.3817, 0.6987], ["O", 0.3413, 0.9845, 0.7861], ["O", 0.8718, 0.4999, 0.9071], ["O", 0.9865, 0.4936, 0.958], ["Zr", 0.6905, 0.1503, 0.7027], ["O", 0.5343, 0.1801, 0.7186], ["O", 0.483, 0.4761, 0.6732], ["O", 0.882, 0.9821, 0.7228], ["O", 0.6628, 0.8504, 0.9588], ["O", 0.6336, 0.1257, 0.7907], ["Zr", 0.8825, 0.8124, 0.7013], ["O", 0.9998, 0.9965, 0.6744], ["Zr", 0.4892, 0.2113, 0.9315], ["O", 0.8193, 0.397, 0.7745], ["O", 0.7062, 0.3163, 0.8455], ["O", 0.6655, 0.8079, 0.9055], ["O", 0.6783, 0.243, 0.9012]]}, "definitions": "The barrier for holes is the channel's valence edge less the insulator's, and that for electrons is the insulator's conduction edge less the channel's. By our own rule, the glass's valence edge passes over one filled level for every 20 anions, which in oxides usually puts it 0.2 to 0.7 eV under the highest, and with nitrogen can put it further. Its conduction edge passes over up to as many empty levels that are spread over fewer than ten atoms.", "run_times": ["r²SCAN and HSE06 on the channel's crystal (4 atoms): 11 s on 16 vCPUs (Intel Xeon).", "melt, quench and vibrations of the glass with PET-MAD, 6 runs (93 atoms): 1,764 to 1,951 s each on 4 vCPUs (AMD EPYC).", "r²SCAN relaxation of the glass in the DFT code, 6 runs (93 atoms): 109 to 373 s each on 16 vCPUs (AMD EPYC, Intel Xeon).", "levels of the glass in the DFT code, once with HSE06 and twice with dielectric-dependent PBE0, 6 runs (93 atoms): 173 to 375 s each on 16 vCPUs (AMD EPYC).", "melt and quench of the insulator on the channel with PET-MAD, 10 runs (270 atoms): 795 to 1,571 s each on 16 vCPUs (AMD EPYC, Intel Xeon).", "r²SCAN relaxation of the stack in the DFT code, 10 runs (360 atoms): 371 to 1,158 s each on 16 vCPUs (AMD EPYC, Intel Xeon)."]}